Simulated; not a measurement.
{"formula": "Hf2AsTe2", "space_group": "R-3m", "property": "orbital make-up of the electronic states", "method": {"name": "r²SCAN+rVV10, with Löwdin's projections of the states", "program": "our DFT code", "known_error": "In our tests on 61 crystals, our DFT code and VASP agreed within 0.05 eV on a centre and 1 point on a share nine times in ten, but another choice of orbitals often changes a share by 10 to 60% of itself, and typically moves a centre by 0.1 eV, or by 0.3 for an early metal's d and 0.7 for a metal's p."}, "notes": ["Our DFT code projects the states on free atoms' orbitals, made orthogonal by Löwdin's method, and our own script averages over energy, so counts and shares are approximate.", "A shell's centre is the mean energy of the middle 80% of its filled states, over all its element's atoms, and its marks are the means around their 10% and 90% points. Its count includes its share of the bonds, so a formally empty shell has one too.", "Energies are from the Fermi level, and states are counted down to −17 eV. A shell may have gaps between its marks, so its centre is a mean and needn't be a level. Weight in a distant band can pull a mark far out, and the centre too.", "Densities of states are of both spins, and are converged to about 5%, except beside narrow peaks and in dips. Those at the Fermi level are averaged over about 0.1 eV, so beside a steep edge they take in its tail.", "The rest of the states lies in shells that aren't named, such as most elements' outer s, or in no orbital, as between the atoms. Most metals' empty p shells aren't projected on, so their neighbours' counts and shares take in part of that weight.", "These states are calculated without spin–orbit coupling, which would split Hf 5d and Te 5p."], "structure": {"cell": {"a": 3.876, "c": 29.724}, "sites": [["Hf", "6c", 0, 0, 0.3839], ["As", "3a", 0, 0, 0], ["Te", "6c", 0, 0, 0.2221]], "relaxed_in": "r²SCAN+rVV10", "starting_structure": "a calculated one, made by putting other elements into a structure from the Materials Project or the Crystallography Open Database and relaxing it with the learned potential PET-OMat"}, "values": {"filled_shells": {"Hf 5d": {"electrons_per_atom": 3.0, "centre_eV": null, "lower_mark_eV": null, "upper_mark_eV": -0.8}, "As 4s": {"electrons_per_atom": 1.5, "centre_eV": -12.24, "lower_mark_eV": -13.2, "upper_mark_eV": -9.7}, "As 4p": {"electrons_per_atom": 3.8, "centre_eV": -4.35, "lower_mark_eV": -5.9, "upper_mark_eV": -2.4}, "Te 5s": {"electrons_per_atom": 1.8, "centre_eV": -11.3, "lower_mark_eV": -12.0, "upper_mark_eV": -8.0}, "Te 5p": {"electrons_per_atom": 4.3, "centre_eV": -2.87, "lower_mark_eV": -4.8, "upper_mark_eV": -1.4}}, "states_at_the_fermi_level_per_eV_per_atom": 0.29, "mean_states_per_eV_per_atom_in_ranges_from_the_fermi_level": {"−1.5 to 0 eV": 0.29, "−0.3 to 0 eV": 0.27, "0 to 0.3 eV": 0.37, "0 to 1.5 eV": 0.38}, "shares_at_the_fermi_level_percent": {"Hf 5d": 68, "Te 5p": 21, "As 4p": 5, "Te 5s": 1, "As 4s": 1, "the rest": 4}, "states_at_the_fermi_level_per_eV_per_atom_of_its_element": {"Hf 5d": 0.49, "As 4s": 0.007, "As 4p": 0.073, "Te 5s": 0.005, "Te 5p": 0.15}}, "ground_state": {"method": "r²SCAN+rVV10", "program": "our DFT code", "energy_above_hull_meV_per_atom": 0, "magnetic_order": "none"}, "notes_on_the_results": {"notes": ["Part of Hf 5d lies far down, among the s bands, which pull its lower mark down to −9.1 eV, and can pull its centre too, which comes out at −3.37 eV, so neither is given as a value.", "Within 1.5 eV of the Fermi level the density of states, per eV and atom and averaged over about 0.1 eV, is highest (0.69) at +1.45 eV. Within 1.5 eV of the Fermi level it is lowest (0.19) at +0.45 eV."]}, "run_times": {"this_property": ["Our DFT code, r²SCAN+rVV10 single point with density of states (5 atoms, 11×11×11 k-mesh, 20×20×20 k-mesh for the density of states): 40 s on 16 vCPUs (AMD EPYC)."]}}